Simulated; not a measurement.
{"formula": "NaEuB12", "space_group": "Fm-3m", "property": "Bader charges", "method": {"name": "r²SCAN, with Bader's analysis of the density", "program": "our DFT code", "known_error": "In our tests on over 100 crystals, our DFT code's and VASP's mean charges of an element differed by 0.01 e in the median, and by about 0.3 e at most, in perchlorates, where our DFT code's match a calculation with all the electrons."}, "notes": ["A Bader charge is not an oxidation state: in a salt it's usually smaller, and in an alloy it also counts how the atoms share the space.", "Our own script averages the atoms' charges, and gives any maximum of the density on a bond between two like atoms of a non-metal or metalloid to those atoms.", "Electrons between the atoms, as in an electride, count as an atom's unless the density has a maximum there.", "The remaining notes are on the crystal's structure and ground state.", "r²SCAN puts Eu's filled 4f levels too high, which narrows the gap of a compound of divalent Eu or closes it, and its volume can be 5% too small. It also binds trivalent Eu too weakly, by about 0.6 eV for each Eu atom beyond its usual error, in our test against measurement.", "r²SCAN can choose the wrong magnetic order in a metal."], "values": {"mean_charges_e": {"Na": 0.89, "Eu": 1.72, "B": -0.22}, "mean_basin_volumes_Å3": {"Na": 8.9, "Eu": 17.6, "B": 9.7}}, "structure": {"cell": {"a": 8.293}, "sites": [["Na", "4a", 0, 0, 0], ["Eu", "4b", 0.5, 0.5, 0.5], ["B", "48g", 0.1003, 0.25, 0.25]], "relaxed_in": "r²SCAN", "starting_structure": "a calculated one, made by putting other elements into a structure from the Materials Project or the Crystallography Open Database and relaxing it with the learned potential PET-OMat"}, "ground_state": {"method": "r²SCAN", "program": "our DFT code", "energy_above_hull_meV_per_atom": 0, "magnetic_order": "antiferromagnetic"}, "run_times": {"this_property": ["Our DFT code, r²SCAN single point with Bader charges (28 atoms, 432 k-points, spin-polarised): 68 s on 16 vCPUs (Intel Xeon)."]}}